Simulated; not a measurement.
{"formula": "BiInO3", "space_group": "R-3", "property": "lattice thermal conductivity", "of": {"temperature_K": 600}, "method": {"name": "the phonons' Boltzmann equation with three-phonon, four-phonon and isotope scattering, and wave-like tunnelling between branches, on forces from r²SCAN", "program": "The DFT code, phono3py 4.13 and FourPhonon 1.3, with our own scripts for the force constants", "known_error": "In our tests near 300 K, some in PBEsol, crystals that were too anharmonic for this method or had imaginary modes came out at 0.3 to 4 times the measured value."}, "notes": ["The crystal is taken as perfectly ordered, and any mixing of its elements on one kind of site, as in a solid solution, would usually lower the conductivity, and greatly if their masses differ widely.", "Wavevectors q are in the reciprocal axes of the conventional cell.", "The vibrations are calculated without spin–orbit coupling, which can shift them with such heavy atoms.", "The remaining notes are on the crystal's structure and ground state.", "The gap of an oxide of Zn, Cd, In or tetravalent Sn in r²SCAN is often half the real one.", "With spin–orbit coupling a gap in r²SCAN is usually too narrow, so it needn't be nearer the real one than the gap without."], "caution": "Some of these results are doubtful; see the notes after them.", "structure": {"cell": {"a": 5.832, "c": 14.595}, "sites": [["Bi", "6c", 0, 0, 0.1367], ["In", "6c", 0, 0, 0.3568], ["O", "18f", 0.0425, 0.2968, 0.2491]], "relaxed_in": "r²SCAN", "starting_structure": "a calculated one from the Open Quantum Materials Database"}, "values": {"conductivity_W_per_m_K": null}, "ground_state": {"method": "r²SCAN", "program": "dft", "energy_above_hull_meV_per_atom": 81, "magnetic_order": "none"}, "notes_on_the_results": {"notes": ["The conductivity isn't settled, since at 600 K the calculated widths of its phonons are on average 11.3% of their frequencies, and we trust this perturbation theory only up to 8%. The fitted force constants give no imaginary phonon.", "The solution itself came to 1.84 W/(m K), as a mean over directions. That and the figures below may be far off, and count as no values. In our tests, crystals that were too anharmonic mostly came out at 0.4 to 0.9 times their measured conductivities, but CuI at 4 times. The force constants were fitted to the forces in 142 randomly displaced supercells, with Born charges found by perturbation theory with r²SCAN.", "By direction, the solution came to 1.98 W/(m K) in the plane of a and b, and 1.58 along c.", "The heat capacity is 2.76 MJ/(m³ K). In displacements as large as classical thermal motion's, the cubic forces are 23% of the harmonic ones. The strongest bonds set that figure, which says little of a loosely held atom. Over all the modes, most of which carry little heat, the phonons' widths are on average 11.3% of their frequencies. Four-phonon collisions make 17% of the scattering of those that carry the heat.", "Half of the heat is carried by phonons below 43 cm⁻¹, and nine tenths below 262, in a spectrum that reaches 577. Half is carried by free paths of over 9.7 nm, in modes that hold 0.71% of the heat capacity. Half is carried by phonons that are faster than 2.1 km/s, and half by those that live longer than 5.1 ps. These medians follow whichever modes still carry the heat, so more scattering can raise them.", "By frequency, in steps of 50 cm⁻¹ from zero, the shares of the heat are 57, 16, 8, 4, 4, 3 and 3%, with 5% above 350. By branch, counted from the lowest at each wavevector, the first 6 carry 17, 30, 21, 3, 3 and 3%, and the other 24 together 23%.", "These are the 8 modes with the largest shares of the heat on this mesh of 729 wavevectors, each with its number of equivalent wavevectors, its frequency, speed and lifetime, and their joint share: branch 3 at q = (1/9, 0, 0), ×6, 36 cm⁻¹, 4.6 km/s, 10 ps, 7.9%; branch 2 at q = (1/9, 0, 0), ×6, 18 cm⁻¹, 2.4 km/s, 30 ps, 6.5%; branch 1 at q = (1/9, 0, 0), ×6, 15 cm⁻¹, 2.1 km/s, 25 ps, 4.1%; branch 2 at q = (0, 1/9, 1/3), ×6, 23 cm⁻¹, 2.2 km/s, 18 ps, 3.1%; branch 3 at q = (1/9, 0, 1/3), ×6, 43 cm⁻¹, 3.8 km/s, 6.3 ps, 3.0%; branch 3 at q = (0, 1/9, 1/3), ×6, 44 cm⁻¹, 3.8 km/s, 5.2 ps, 2.6%; branch 1 at q = (0, 1/9, 1/3), ×6, 22 cm⁻¹, 2.1 km/s, 17 ps, 2.4%; branch 3 at q = (0, 0, 1/3), ×2, 26 cm⁻¹, 3.2 km/s, 16 ps, 2.3%. The modes nearest Γ also stand for the longer waves that the mesh misses, so their shares, and those of the lowest frequencies, depend on the mesh. The four-phonon rates are sampled at random, so the lifetime and share of a mode that is scattered mostly that way can be far off.", "It would be 14% higher without four-phonon scattering, the same with one isotope of each element, and the same by relaxation times, which treat every collision as resisting the flow. Tunnelling between modes gives 39% of it, or 0.72 W/(m K), which is left out of the shares of the heat above. Our own correction for the longest sound waves, which phono3py's mesh samples poorly, gives 9% of the conductivity. In grains of 100 nm, whose walls scatter every phonon, it is 1.65 W/(m K), or 90% as much. That includes 0.72 W/(m K) of tunnelling, which was calculated again with the walls' scattering added to the modes' widths. Of the heat in those grains, tunnelling aside, half is carried below 51 cm⁻¹ and nine tenths below 288, and the lowest three branches carry 62%. With tunnelling, the conductivity within such a grain is 1.76 W/(m K) along a, 1.76 along b and 1.42 along c. Tunnelling isn't calculated again for the mean values without four-phonon scattering and with one isotope of each element, but is held at 0.72 W/(m K).", "By the fitted force constants, the lowest optical mode at Γ is 99 cm⁻¹, moving the atoms mostly along c, with 89% of its kinetic energy on Bi and 10% on In; and the lowest mode of the waves that double the cell, at q = (0, 1/2, 1), is 39 cm⁻¹, moving the atoms mostly perpendicular to c, with 93% of its kinetic energy on Bi. Under 40 cm⁻¹ the fit can be off by tens of cm⁻¹, and can hide a weak instability. A mode can be low because its atoms are heavy, so these shares needn't show which atom is held most loosely.", "At 600 K its phonons are strongly damped. Heat then also shifts their frequencies, which is left out, and can change the value by a third or more.", "A separate calculation of its harmonic spectrum, by frozen waves, found no imaginary mode at its own wavevectors.", "The remaining notes are on the crystal's structure and ground state.", "Another structure of this formula, one from the Materials Project in space group Pna2_1, lies 52 meV per atom below the crystal."]}, "run_times": {"this_property": ["Drawing of randomly displaced supercells: 1 s on 4 vCPUs (AMD EPYC).", "r²SCAN single point, 132 runs: from 6 s (30 atoms, 6 k-points) to 50 s (50 atoms, 6 k-points) on 4 vCPUs, summing to 57 min.", "r²SCAN single point, 14 runs (50 atoms): from 7 s to 22 s (both of those: 2×2×2 k-mesh) on 16 vCPUs (Intel Xeon), summing to 3.1 min.", "r²SCAN DFPT permittivity and Born charges with their ground state (10 atoms, 5×5×5 k-mesh, further k-points of its own for the field's response): 24 s on 16 vCPUs (Intel Xeon).", "phono3py and FourPhonon, phonon Boltzmann transport with three-phonon scattering and randomly sampled four-phonon processes, after a fit of force constants to given forces (10 atoms, 729 three-phonon q-points): 3.0 min on 16 vCPUs (AMD EPYC).", "Together these used 5.5 vCPU-hours."]}}